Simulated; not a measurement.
{"formula": "Ba2HfTe4", "space_group": "P2_1/m", "property": "orbital make-up of the electronic states", "method": {"name": "r²SCAN+rVV10, with Löwdin's projections of the states", "program": "our DFT code", "known_error": "In our tests on 61 crystals, our DFT code and VASP agreed within 0.05 eV on a centre and 1 point on a share nine times in ten, but another choice of orbitals often changes a share by 10 to 60% of itself, and typically moves a centre by 0.1 eV, or by 0.3 for an early metal's d and 0.7 for a metal's p."}, "notes": ["Our DFT code projects the states on free atoms' orbitals, made orthogonal by Löwdin's method, and our own script averages over energy, so counts and shares are approximate.", "A shell's centre is the mean energy of the middle 80% of its filled states, over all its element's atoms, and its marks are the means around their 10% and 90% points. Its count includes its share of the bonds, so a formally empty shell has one too.", "Energies are from the valence-band top, and states are counted down to −17 eV. A shell may have gaps between its marks, so its centre is a mean and needn't be a level. Weight in a distant band can pull a mark far out, and the centre too.", "The shares of the highest filled and the lowest empty state are means over any states that are degenerate with them. Those within 0.3 eV can differ, since a flatter band nearby can outweigh that state.", "The rest of the states lies in shells that aren't named, such as most elements' outer s, or in no orbital, as between the atoms. Most metals' empty p shells aren't projected on, so their neighbours' counts and shares take in part of that weight.", "The empty d shell of Ba is projected on for the shares, and not for the counts.", "The d shell of Ba is wide enough to take in part of the neighbours' states, so its weight in the filled states can be too high.", "These states are calculated without spin–orbit coupling, which would split Ba 5p, Hf 5d and Te 5p.", "The remaining notes are on the crystal's structure and ground state.", "The gap in r²SCAN+rVV10 is typically 20 to 30% too narrow, by our tests."], "values": {"filled_shells": {"Ba 5p": {"electrons_per_atom": 6.0, "centre_eV": -13.1, "lower_mark_eV": -13.3, "upper_mark_eV": -12.8}, "Hf 5d": {"electrons_per_atom": 2.9, "centre_eV": null, "lower_mark_eV": null, "upper_mark_eV": -0.9}, "Te 5s": {"electrons_per_atom": 1.8, "centre_eV": -10.0, "lower_mark_eV": -10.5, "upper_mark_eV": -9.1}, "Te 5p": {"electrons_per_atom": 4.9, "centre_eV": -1.59, "lower_mark_eV": -2.8, "upper_mark_eV": -0.5}}, "shares_within_0.3_eV_of_the_valence_band_top_percent": {"Te 5p": 82, "Ba 5d": 8, "Hf 5d": 7, "Te 5s": 1, "the rest": 2}, "shares_within_0.3_eV_of_the_conduction_band_bottom_percent": {"Ba 5d": 48, "Hf 5d": 33, "Te 5p": 9, "Te 5s": 2, "the rest": 8}, "shares_of_the_highest_filled_state_percent": {"Te 5p": 89, "Hf 5d": 4, "Ba 5d": 4, "Te 5s": 1, "the rest": 2}, "shares_of_the_lowest_empty_state_percent": {"Ba 5d": 58, "Hf 5d": 25, "Te 5p": 6, "Te 5s": 3, "the rest": 7}}, "structure": {"cell": {"a": 7.8, "b": 7.725, "c": 9.701, "beta": 108.33}, "sites": [["Ba", "2e", 0.2171, 0.25, 0.0492], ["Ba", "2e", 0.2627, 0.25, 0.5691], ["Hf", "2e", 0.7748, 0.25, 0.1992], ["Te", "2e", 0.5747, 0.25, 0.3812], ["Te", "2e", 0.5956, 0.25, 0.9119], ["Te", "4f", 0.0154, 0.5125, 0.2651]], "relaxed_in": "r²SCAN+rVV10", "starting_structure": "a calculated one from the Alexandria database"}, "ground_state": {"method": "r²SCAN+rVV10", "program": "our DFT code", "energy_above_hull_meV_per_atom": 81, "magnetic_order": "none"}, "notes_on_the_results": {"notes": ["Part of Hf 5d lies far down, among the s bands, which pull its lower mark down to −6.9 eV, and can pull its centre too, which comes out at −1.91 eV, so neither is given as a value.", "The highest energy at which Ba 5p holds most of the states is −12.91 eV, and the next band begins 0.75 eV above that."]}, "run_times": {"this_property": ["Our DFT code, r²SCAN+rVV10 single point with density of states, 2 runs (14 atoms, 48 k-points, 336-point k-mesh for the density of states): 1.9 to 2.1 min each on 16 vCPUs (Intel Xeon).", "Of these, the runs added for the analysis of the shells (methods run: r²SCAN+rVV10) used 34 vCPU-minutes.", "Of these, the runs added for the analysis of the band edges (methods run: r²SCAN+rVV10) used 30 vCPU-minutes.", "A calculation may also rest on runs that weren't added for it."]}}